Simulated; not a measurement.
{"material": "A free film of polar orthorhombic (Pca2₁) Hf0.5Zr0.5O2 with (100) faces, 3 layers of cations thick, at its crystal's own lattice, bare", "series": ["A free film of polar orthorhombic (Pca2₁) Hf0.5Zr0.5O2 with (100) faces, at its crystal's own lattice, bare. What changes is the thickness.", "A free film of a compound in the phase polar orthorhombic (Pca2₁) with (100) faces, 3 layers of cations thick, at its crystal's own lattice, bare. What changes is the compound.", "A free film of Hf0.5Zr0.5O2 with faces that come from the fluorite cube's {100}, 3 layers of cations thick, at its crystal's own lattice, bare. What changes is the phase and its face."], "method": "Plane-wave PAW DFT in VASP 6.6.1, with static nuclei and a 600 eV cutoff, on a neutral periodic film of Zr3Hf3O12 with 14 Å of vacuum and a dipole correction. It was cut from the crystal's r²SCAN+rVV10 structure (indexed on a cell of 5.248, 5.039 and 5.061 Å at 90.0°, 90.2° and 90.0°), with a face of 5.039 × 5.061 Å at 90.0°. Hf and Zr fill alternate planes, which cross the film. Energies are on a 2×2 k-mesh that is shifted off Γ. Levels are on a 2×2 one with Γ, which can miss a band's edge, and so are HSE06's energies, as differences from r²SCAN+rVV10's. One-shot HSE06 is HSE06's energy and levels on r²SCAN+rVV10's orbitals, without self-consistency. There is no vibrational energy, substrate or electrode. The learned potential PET-MAD, with an electrostatic term of ours, relaxed 314 arrangements of a face on 1 cut between the layers of cations, with the inside held, and then 16 whole films. It also relaxed 18 starts made from the forms that like films take at another thickness or strain, in a smaller cell or in a like compound, or from its own with Hf and Zr exchanged. This film comes from such a start. With steps from PET-MAD, r²SCAN+rVV10 relaxed 6 structures, and this is the lowest that keeps the phase. The others ended +1.09, -1.57, -1.57, -1.57 and -1.58 eV from it. One that only DFT keeps may have little or no barrier against leaving its phase. No larger cell was searched, and no other phase unless this film or a like one fell into it. Every atom was free, with no symmetry. The other functionals' values are single points on that structure and on its crystal's. By our own marks, a film keeps its phase if at most a twentieth of its middle layers' bonds break, as few are new, and as vectors they lie within 0.35 Å of the crystal's on average. A bond that moves by over 1.2 Å counts as broken.", "known_errors": ["r²SCAN+rVV10's bare surface energies, as means over Wulff shapes, against 17 measured on oxides, nearly all by calorimetry on powders: 28% off on average (our mark is 25%), and 7 are too large in size; the changes between them are 79% off (mark 50%), and 37 of 49 go the right way. This missed our marks. The measurements disagree too: monoclinic ZrO2 has 3.45 J/m² by its heat of solution (Radha et al., 2009), and 1.93 by that of adsorbing water (Drazin and Castro, 2015).", "r²SCAN+rVV10's shifts of the outer atoms, against 18 from diffraction on TiO2, Al2O3, MgO and ZnO: 64% off on average (our mark is 40%), and 12 are too large in size; 16 of 18 have the right sign. This missed our marks.", "The crystals' ionisation energies in HSE06, one-shot or self-consistent, against 9 from photoemission on oxides and GaN: 7% off on average (our mark is 10%), and 3 are too large in size; the changes between them are 71% off (mark 50%), and 24 of 27 go the right way. This missed our marks.", "A search with twice the effort, from another seed, found a lower form, by over 0.02 J/m², in 0 of 40 bare films that keep their phase. The largest gain was 0.00 J/m², or 0% of their mean surface energy.", "The records give the forms so found, but a film with no such start may have missed as much.", "In PBEsol, Quantum ESPRESSO's energies for each area differ from VASP's by 1.1% on average, in 82 of our bare films.", "On average over the 306 of our bare Hf0.5Zr0.5O2 films that had both, one-shot HSE06 differs from self-consistent HSE06 by 0.2% in the energy for each area, +0.05 eV (+0.6%) in the ionisation energy and +0.13 eV (+2.4%) in the gap."], "doubts": ["Some of these results are doubtful; see the notes after them."], "thickness_at_the_crystal's_density_nm": 0.79, "r²SCAN+rVV10_phase": "Of the 28 bonds that its middle has as cut, it has broken 1, and it has made 0 new. As vectors they lie 0.28 Å from the crystal's. The coordination there is 6.4. So it keeps its phase. It is only metastable, as another film that was found lies 1.58 eV a cell (263 meV per cation) lower in r²SCAN+rVV10, at the same lattice. Of the 28 bonds that that one's middle has as cut, it has broken 2, and it has made 0 new. As vectors they lie 0.50 Å from the crystal's. The coordination there is 5.5. So it has left its phase, as it was cut. Of the compound's crystals that we calculated, each turned and strained to fit, the nearest to its middle is tetragonal (P4₂/nmc), with the atoms a root-mean-square 0.22 Å off, and the next is non-polar orthorhombic (Pbcn), at 0.29 Å. That is no close fit.", "energies": {"about": "The film's energy over that of its crystal, for the area of its two faces, so it's their mean.", "surface_energy_J_per_m2": {"r²SCAN+rVV10": 2.25, "r²SCAN": 1.991, "PBEsol": 1.877, "LDA": 2.141, "one-shot HSE06": 1.842, "HSE06": 1.838, "spread_as_percent_of_the_main_value": 18}, "the_compound's_usual_phase": "monoclinic (P2₁/c)", "the_film's_energy_over_that_phase's_crystal_meV_per_cation": {"r²SCAN+rVV10": 1232.3, "r²SCAN": 1111.0, "PBEsol": 1051.1, "LDA": 1179.2, "one-shot HSE06": 1043.4, "HSE06": 1041.7}, "its_own_crystal's_part_of_that_meV_per_cation": {"r²SCAN+rVV10": 38.7, "r²SCAN": 54.6, "PBEsol": 55.2, "LDA": 43.3, "one-shot HSE06": 66.1, "HSE06": 66.5}}, "r²SCAN+rVV10_stress": {"about": "The film's stress beyond its crystal's, as the mean of its two faces. It's positive where a face would shrink, and x is along the cell's first axis.", "surface_stress_N_per_m": {"xx": -0.78, "yy": 0.04, "xy": 4.06}}, "r²SCAN+rVV10_polarisation": {"the_crystal's_bound_charge_by_formal_charges": "0.04 e on each face of the cell (3 μC/cm²), positive on the top", "cations'_mean_shift_against_the_anions_along_x_y_and_the_normal_A": {"in_the_crystal": [0.0, -0.288, 0.015], "in_the_film's_middle": [0.07, -0.221, 0.003]}, "about_that_shift": "The film's is the crystal's, plus the mean change in each middle cation's offset from the centre of the 8 anions that are its nearest in the unstrained crystal. ", "that_shift_in_the_middle_along_the_crystal's_as_percent_of_it": 76}, "levels_eV": {"the_top's_vacuum_over_the_bottom's": {"r²SCAN+rVV10": -0.12, "r²SCAN": -0.12, "PBEsol": -0.09, "LDA": -0.1, "HSE06": -0.14}, "about_the_edges": "Against the vacuum beside each face. The film's own edges are its last filled and first empty levels, wherever in the film they lie. The crystal's edges are those of the bulk, placed by the mean potential at the middle layers' cations, so they leave out surface states and confinement.", "the_film's_own_edges": {"r²SCAN+rVV10": {"top": {"ionisation_energy": 7.19, "electron_affinity": 3.44}, "bottom": {"ionisation_energy": 7.32, "electron_affinity": 3.57}, "gap": 3.75}, "one-shot HSE06": {"top": {"ionisation_energy": 7.94, "electron_affinity": 2.98}, "bottom": {"ionisation_energy": 8.07, "electron_affinity": 3.11}, "gap": 4.96}, "HSE06": {"top": {"ionisation_energy": 7.91, "electron_affinity": 3.05}, "bottom": {"ionisation_energy": 8.05, "electron_affinity": 3.19}, "gap": 4.86}}, "the_crystal's_edges": {"r²SCAN+rVV10": {"top": {"ionisation_energy": 7.68, "electron_affinity": 3.2}, "bottom": {"ionisation_energy": 7.81, "electron_affinity": 3.33}, "gap": 4.49}, "one-shot HSE06": {"top": {"ionisation_energy": 8.43, "electron_affinity": 2.73}, "bottom": {"ionisation_energy": 8.56, "electron_affinity": 2.86}, "gap": 5.71}, "HSE06": {"top": {"ionisation_energy": 8.42, "electron_affinity": 2.81}, "bottom": {"ionisation_energy": 8.57, "electron_affinity": 2.95}, "gap": 5.62}}}, "r²SCAN+rVV10_structure": {"about": "Coordinations are Hoppe's effective ones, with their weighted bond lengths. An anion's charge is Bader's, with its hydrogens'. A face's anions are those down to 1.2 Å under its outer layer of cations.", "space_group_within_0.05_A": "P1", "its_cut_leaves_two_like_faces": true, "the_crystal": {"coordination": 6.8, "bond_A": 2.139, "bader_charge_e": 2.67, "anions": ["4 O on 3 cations at 2.11 Å, -1.33 e", "4 O on 4 cations at 2.18 Å, -1.34 e"]}, "layers_of_cations_from_the_top": {"coordination": [4.9, 6.4, 4.8], "bond_A": [2.052, 2.113, 2.042], "bader_charge_e": [2.59, 2.66, 2.55]}, "spacings_between_them_A": [2.676, 2.606], "their_changes_from_the_crystal's_percent": [2.0, -0.7], "each_face's_anions_and_any_foreign_ones_inside": {"top": ["2 O on 2 cations at 2.02 Å, -1.27 e", "2 O on 3 cations at 2.09 Å, -1.33 e"], "bottom": ["2 O on 2 cations at 1.96 Å, -1.20 e", "1 O on 3 cations at 2.15 Å, -1.36 e"]}, "cell_A": [[5.039, 0.0, 0.0], [0.0, 5.061, 0.0], [0.0, 0.0, 21.5]], "fractional_positions": {"O": "0.5025 0.9392 0.6736; 0.9859 0.4725 0.6612; 0.0505 0.0166 0.5862; 0.5086 0.4345 0.5794; 0.5437 0.9464 0.5537; 0.0461 0.5292 0.5325; 0.9575 0.0444 0.4577; 0.4748 0.4487 0.4497; 0.4552 0.9665 0.4410; 0.9040 0.5837 0.3986; 0.0479 0.1371 0.3379; 0.5405 0.9656 0.3264", "Hf": "0.7385 0.1827 0.6274; 0.2737 0.2005 0.5108; 0.7230 0.2087 0.3870", "Zr": "0.2569 0.7053 0.6215; 0.7416 0.7047 0.4891; 0.2226 0.8370 0.3705"}}, "notes_on_the_results": {"doubts": ["Any faces with which it leaves its phase are passed over, so its faces needn't be those that it has at other thicknesses.", "No barrier towards the lower film was calculated, so this one may only rest on a shoulder on the way there."]}, "run_times": ["a crystal's r²SCAN+rVV10 relaxation in VASP, with steps from PET-MAD, 5 runs (12 to 24 atoms): 246 to 776 s each on 16 vCPUs (AMD EPYC, Intel Xeon).", "a search of the faces with the learned potential PET-MAD, 2 runs (18 atoms): 118 to 219 s each on 16 vCPUs (Intel Xeon).", "a film's r²SCAN+rVV10 relaxation in VASP, with steps from PET-MAD, 6 runs (18 atoms): 311 to 949 s each on 8 vCPUs (AMD EPYC, Intel Xeon).", "relaxations with the learned potential PET-MAD, 3 runs (18 atoms): 38 to 52 s each on 8 vCPUs (AMD EPYC).", "a film's single points in VASP, in r²SCAN+rVV10, r²SCAN, PBEsol and the LDA, with Bader's charges by critic2 (18 atoms): 314 s on 8 vCPUs (Intel Xeon).", "a film's one-shot HSE06 single point in VASP, after one in r²SCAN+rVV10 (18 atoms): 123 s on 16 vCPUs (Intel Xeon).", "a film's HSE06 single point in VASP, after one in r²SCAN+rVV10 (18 atoms): 548 s on 16 vCPUs (Intel Xeon).", "a crystal's single points in VASP, in r²SCAN+rVV10, r²SCAN, PBEsol and the LDA, with Bader's charges by critic2 (12 atoms): 170 s on 8 vCPUs (AMD EPYC).", "a crystal's one-shot HSE06 single point in VASP, after one in r²SCAN+rVV10, 3 runs (12 atoms): 130 to 210 s each on 8 vCPUs (AMD EPYC).", "a crystal's HSE06 single point in VASP, after one in r²SCAN+rVV10 (12 atoms): 836 s on 16 vCPUs (AMD EPYC).", "a crystal's single points in VASP, in r²SCAN+rVV10, r²SCAN, PBEsol and the LDA, with Bader's charges by critic2, 2 runs (12 atoms): 169 to 322 s each on 16 vCPUs (AMD EPYC).", "a crystal's HSE06 single point in VASP, after one in r²SCAN+rVV10, 2 runs (12 atoms): 929 to 1,161 s each on 32 vCPUs (AMD EPYC)."]}